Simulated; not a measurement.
{"formula": "K5Co2O6", "space_group": "C2/c", "property": "magnetic ground state among collinear orders", "method": {"name": "r²SCAN+U (U = 2.3 eV on Co)", "program": "dft", "known_error": "On oxides and halides with a U in our tests, it told rightly whether a magnet has a net moment or is an antiferromagnet in 158 of 184, missed measured ordered moments by 0.3 μB on average, and gave an order to 10 of 11 that really have none. Its competing phases and elements may have used any of our builds. Put on one zero, their energies agreed within 0.13 meV per atom in nine of ten, but about one magnetic run in fifty ended in another state."}, "notes": ["The moments are spins alone, and a site's is that within a sphere whose radius is about 0.4 of its atom's shortest bond.", "A label such as O1 counts that element's sites, in the structure's order.", "In our tests on oxides, the gap in r²SCAN with a U missed measured ones by 0.5 eV on average, and was about as often too wide as too narrow."], "caution": "Some of these results are doubtful; see the notes after them.", "structure": {"cell": {"a": 10.537, "b": 6.616, "c": 13.943, "beta": 101.04}, "sites": [["K", "4e", 0, 0.1087, 0.25], ["K", "8f", 0.0622, 0.2371, 0.9971], ["K", "8f", 0.1546, 0.4277, 0.7153], ["Co", "8f", 0.2259, 0.363, 0.4259], ["O", "8f", 0.0674, 0.4413, 0.3744], ["O", "8f", 0.153, 0.0563, 0.6389], ["O", "8f", 0.2271, 0.0731, 0.4393]], "relaxed_in": "r²SCAN+U (U = 2.3 eV on Co)", "starting_structure": "a calculated one from the Alexandria database"}, "values": {"magnetic_order": "antiferromagnetic", "kind_of_order_is_decided_in_this_method": false, "net_moment_μB_per_formula_unit": 0.0, "site_moments_μB": {"Co": [2.82, -2.82], "O1": [0.39, -0.39], "O2": [0.38, -0.38], "O3": [0.45, -0.45]}, "list_of_orders": [{"order": "the ground state's order (spins opposed in none of the Co–Co pairs at 2.52 Å, none at 5.51 Å, all at 5.83 Å, 1/3 at 6.02 Å and all at 6.15 Å)", "energy_meV_per_magnetic_atom": -2.4}, {"order": "spins opposed in none of the Co–Co pairs at 2.52 Å, none at 5.51 Å, none at 5.83 Å, 2/3 at 6.02 Å and all at 6.15 Å", "energy_meV_per_magnetic_atom": -1.8}, {"order": "spins opposed in none of the Co–Co pairs at 2.52 Å, all at 5.51 Å, half at 5.83 Å, half at 6.02 Å and all at 6.15 Å", "energy_meV_per_magnetic_atom": -1.6}, {"order": "spins opposed in none of the Co–Co pairs at 2.52 Å, none at 5.51 Å, all at 5.83 Å, all at 6.02 Å and none at 6.15 Å", "energy_meV_per_magnetic_atom": -1.5}, {"order": "parallel spins", "energy_meV_per_magnetic_atom": 0}, {"order": "spins opposed in all of the Co–Co pairs at 2.52 Å, all at 5.51 Å, none at 5.83 Å, none at 6.02 Å and all at 6.15 Å", "energy_meV_per_magnetic_atom": 141}]}, "ground_state": {"method": "r²SCAN+U", "program": "dft", "energy_above_hull_meV_per_atom": 2}, "notes_on_the_results": {"notes": ["By their coarse meshes of k-points, the list's energies can be several meV off.", "Spins are parallel out to 5.51 Å, and opposed in all of the Co–Co pairs at 5.83 Å and in 1/3 at 6.02 Å. The spins form alternating (100) layers, 5.2 Å apart.", "This is the lowest state found from 12 collinear starts. The list's distances and energies, per Co, are from rougher runs with fewer k-points, on the structure relaxed from parallel spins. With the full k-points, and relaxed only where that promised a gain, this state lies 2.3 meV per Co below parallel spins. Relaxing this order promised next to no gain, so its structure is the one to which the parallel start relaxed. The list leaves out further states, from −0.6 up."]}}